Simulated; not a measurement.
{"formula": "Sr2Pd5Sb3", "space_group": "Ibam", "property": "orbital make-up of the electronic states", "method": {"name": "r²SCAN, with Löwdin's projections of the states", "program": "our DFT code", "known_error": "In our tests on 61 crystals, our DFT code and VASP agreed within 0.05 eV on a centre and 1 point on a share nine times in ten, but another choice of orbitals often changes a share by 10 to 60% of itself, and typically moves a centre by 0.1 eV, or by 0.3 for an early metal's d and 0.7 for a metal's p."}, "notes": ["Our DFT code projects the states on free atoms' orbitals, made orthogonal by Löwdin's method, and our own script averages over energy, so counts and shares are approximate.", "A shell's centre is the mean energy of the middle 80% of its filled states, over all its element's atoms, and its marks are the means around their 10% and 90% points. Its count includes its share of the bonds, so a formally empty shell has one too.", "Energies are from the Fermi level, and states are counted down to −12 eV, or −17 for Sb 5s and Sb 5p. A shell may have gaps between its marks, so its centre is a mean and needn't be a level. Weight in a distant band can pull a mark far out, and the centre too.", "Densities of states are of both spins, and are converged to about 5%, except beside narrow peaks and in dips. Those at the Fermi level are averaged over about 0.1 eV, so beside a steep edge they take in its tail.", "The rest of the states lies in shells that aren't named, such as most elements' outer s, or in no orbital, as between the atoms. Most metals' empty p shells aren't projected on, so their neighbours' counts and shares take in part of that weight.", "The empty d shell of Sr is projected on for the shares, and not for the counts.", "The d shell of Sr is wide enough to take in part of the neighbours' states, so its weight at the Fermi level can be too high.", "These states are calculated without spin–orbit coupling, which would split Sb 5p."], "values": {"filled_shells": {"Pd 4d": {"electrons_per_atom": 9.5, "centre_eV": -2.97, "lower_mark_eV": -4.5, "upper_mark_eV": -1.4}, "Sb 5s": {"electrons_per_atom": 1.6, "centre_eV": -9.88, "lower_mark_eV": -10.8, "upper_mark_eV": -4.2}, "Sb 5p": {"electrons_per_atom": 3.7, "centre_eV": -3.39, "lower_mark_eV": -5.2, "upper_mark_eV": -0.5}}, "states_at_the_fermi_level_per_eV_per_atom": 0.57, "mean_states_per_eV_per_atom_in_ranges_from_the_fermi_level": {"−1.5 to 0 eV": 0.58, "−0.3 to 0 eV": 0.54, "0 to 0.3 eV": 0.52, "0 to 1.5 eV": 0.36}, "shares_at_the_fermi_level_percent": {"Sb 5p": 37, "Pd 4d": 34, "Sr 4d": 17, "Sb 5s": 3, "the rest": 9}, "states_at_the_fermi_level_per_eV_per_atom_of_its_element": {"Sr 4d": 0.49, "Pd 4d": 0.39, "Sb 5s": 0.05, "Sb 5p": 0.71}}, "structure": {"cell": {"a": 10.931, "b": 12.308, "c": 6.682}, "sites": [["Sr", "8j", 0.2336, 0.1284, 0], ["Pd", "4a", 0, 0, 0.25], ["Pd", "8g", 0, 0.2605, 0.25], ["Pd", "8j", 0.1452, 0.3904, 0], ["Sb", "4b", 0.5, 0, 0.25], ["Sb", "8j", 0.1183, 0.8661, 0]], "relaxed_in": "r²SCAN", "starting_structure": "a calculated one from the Alexandria database"}, "ground_state": {"method": "r²SCAN", "program": "our DFT code", "energy_above_hull_meV_per_atom": 42, "magnetic_order": "none"}, "notes_on_the_results": {"notes": ["Within 1.5 eV of the Fermi level the density of states, per eV and atom and averaged over about 0.1 eV, is highest (0.75) at the lower end of that range. Within 1.5 eV of the Fermi level it is lowest (0.23) at +1.10 eV."]}, "run_times": {"this_property": ["Our DFT code, r²SCAN single point with density of states, 2 runs (20 atoms, 6×6×6 k-mesh, 11×11×11 k-mesh for the density of states): 1.8 to 2.7 min each on 16 vCPUs (AMD EPYC).", "Of these, the runs added for the analysis of the shells (methods run: r²SCAN) used 29 vCPU-minutes.", "Of these, the runs added for the analysis of the Fermi level (methods run: r²SCAN) used 43 vCPU-minutes.", "A calculation may also rest on runs that weren't added for it."]}}